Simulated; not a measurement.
{"formula": "Pr3CoGe2", "space_group": "Pnma", "property": "magnetic ground state among collinear orders", "method": {"name": "r²SCAN", "program": "our DFT code", "known_error": "On metals of V to Ni other than oxides and halides in our tests, it told rightly whether a magnet has a net moment or is an antiferromagnet in 82 of 96, made strong magnets' net moments 14% too large on average, and gave moments to 13 of 22 that have no magnetic order. Its competing phases and elements may have used any of our builds. Put on one zero, their energies agreed within 0.13 meV per atom in nine of ten, but about one magnetic run in fifty ended in another state."}, "notes": ["The moments are spins alone, and a site's is that within a sphere whose radius is about 0.4 of its atom's shortest bond.", "A label such as Pr1 counts that element's sites, in the structure's order.", "Moments that are too large can reverse the polarisation's sign, as they do in iron.", "Pr is calculated as trivalent, with its 4f electrons held in the core, so their moment and levels are left out. Its PAW file is pslibrary's, regenerated with an added f projector that was set by agreement with VASP.", "r²SCAN puts the magnetic metals Cr, Fe and Co too low in energy beside many of their compounds, so one that has been made can seem unstable, most of all where that element is among its competing phases.", "In our tests r²SCAN made most magnetic metals' net moments too large, a few by over half. A weak moment can be several times too large, and even a large one may not be real."], "caution": "Some of these results are doubtful; see the notes after them.", "structure": {"cell": {"a": 12.038, "b": 4.319, "c": 11.688}, "sites": [["Pr", "4c", 0.056, 0.25, 0.1302], ["Pr", "4c", 0.2188, 0.25, 0.8007], ["Pr", "4c", 0.3806, 0.25, 0.0602], ["Co", "4c", 0.1326, 0.25, 0.3738], ["Ge", "4c", 0.3051, 0.25, 0.4936], ["Ge", "4c", 0.4751, 0.25, 0.8175]], "relaxed_in": "r²SCAN", "starting_structure": "a calculated one from the Materials Project"}, "values": {"magnetic_order_without_4f_moments": "ferrimagnetic", "kind_of_order_is_decided_in_this_method": true, "net_moment_without_4f_moments_μB_per_formula_unit": 0.07, "magnetisation_without_4f_moments_T": 0.005, "site_moments_without_4f_moments_μB": {"Pr1": -0.12, "Pr2": -0.19, "Pr3": -0.17, "Co": 1.43, "Ge2": 0.03}, "spin_polarisation_at_fermi_level_percent_without_4f_moments": -70, "list_of_orders": [{"order": "parallel spins on Co", "energy_meV_per_magnetic_atom": 0}, {"order": "spins opposed in none of the Co–Co pairs at 4.32 Å, none at 4.85 Å and half at 6.68 Å", "energy_meV_per_magnetic_atom": 16.4}, {"order": "spins opposed in none of the Co–Co pairs at 4.32 Å, none at 4.85 Å and all at 6.68 Å", "energy_meV_per_magnetic_atom": 23}, {"order": "spins opposed in none of the Co–Co pairs at 4.32 Å, all at 4.85 Å and none at 6.68 Å", "energy_meV_per_magnetic_atom": 26}, {"order": "spins opposed in all of the Co–Co pairs at 4.32 Å, half at 4.85 Å and all at 6.68 Å", "energy_meV_per_magnetic_atom": 72}]}, "ground_state": {"method": "r²SCAN", "program": "our DFT code", "energy_above_hull_meV_per_atom": 59}, "notes_on_the_results": {"notes": ["By their coarse meshes of k-points, the list's energies can be several meV off.", "The polarisation is averaged over about 0.1 eV, and is negative since it favours the minority spin.", "The sites' moments are largely cancelled by an opposed spin that is spread over the other atoms and between them.", "This is the lowest state found from 12 collinear starts. The list's distances and energies, per Co, are from rougher runs with fewer k-points, on the structure relaxed from parallel spins. With the two compared states relaxed and with the full k-points, the best other state whose large spins aren't parallel lies 13.2 meV per Co higher. The list leaves out further states, from +29 up."]}}